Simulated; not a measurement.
{"formula": "KBiW2O8", "space_group": "C2/c", "property": "elastic stiffness", "method": {"name": "r²SCAN, from the stresses under strains of about 1% with the atoms relaxed, at 0 K", "program": "dft", "known_error": "In our tests of r²SCAN on semiconductors and insulators without moments, the bulk modulus was typically 6% from the measured one (167 crystals), and the shear modulus 4%, mostly too high (57)."}, "notes": ["The constants are the independent ones, in Voigt's notation, with x along a and y in the plane of a and b.", "The first three moduli are a polycrystal's, as Hill's means of Reuss's and Voigt's bounds, and they give the sound speeds and the Debye temperature. The hydrostatic bulk modulus is a single crystal's, in the limit of zero pressure. The minimum conductivity is Cahill's estimate of what vibrations alone would carry in the same solid fully disordered, at high temperature, and isn't the crystal's.", "An elastically stable crystal can still have unstable vibrations.", "The values leave out spin–orbit coupling.", "The remaining notes are on the crystal's structure and ground state.", "With spin–orbit coupling a gap in r²SCAN is usually too narrow, so it needn't be nearer the real one than the gap without."], "values": {"bulk_modulus_GPa": 90.2, "shear_modulus_GPa": 33.9, "young_modulus_GPa": 90.4, "poisson_ratio": 0.33, "elastically_stable": true, "elastic_constants_GPa": {"C11": 116, "C12": 57.7, "C13": 75.0, "C22": 137, "C23": 78.5, "C33": 157, "C44": 42.7, "C55": 47.8, "C66": 24.4, "C15": -1.9, "C25": 14.7, "C35": 20.3, "C46": -9.3}, "density_g_per_cm3": 7.46, "hydrostatic_bulk_modulus_GPa": 87.8, "bulk_modulus_bounds_GPa": [87.8, 92.5], "shear_modulus_bounds_GPa": [31.6, 36.3], "universal_anisotropy_index": 0.79, "bulk_over_shear_modulus": 2.66, "young_moduli_along_x_y_z_GPa": [73.0, 91.4, 87.5], "linear_compressibilities_along_x_y_z_per_TPa": [5.16, 4.14, 2.09], "longitudinal_sound_speed_km_per_s": 4.26, "transverse_sound_speed_km_per_s": 2.13, "mean_sound_speed_km_per_s": 2.39, "debye_temperature_K": 297, "minimum_lattice_thermal_conductivity_W_per_m_K": 0.82}, "measured": ["Measured: density 7.57 g/cm³ (single crystal).", "Measured: density 7.51 g/cm³ (single crystal, calculated from the unit cell, X-ray density)."], "structure": {"cell": {"a": 10.845, "b": 10.626, "c": 7.624, "beta": 131.11}, "sites": [["K", "4e", 0, 0.2053, 0.25], ["Bi", "4e", 0, 0.777, 0.25], ["W", "8f", 0.1945, 0.5007, 0.7342], ["O", "8f", 0.0214, 0.3941, 0.9741], ["O", "8f", 0.1301, 0.0817, 0.6863], ["O", "8f", 0.1903, 0.4308, 0.4432], ["O", "8f", 0.2244, 0.1547, 0.1341]], "relaxed_in": "r²SCAN", "starting_structure": "a calculated one from the Materials Project"}, "ground_state": {"method": "r²SCAN", "program": "dft", "energy_above_hull_meV_per_atom": 0, "magnetic_order": "none"}, "notes_on_the_results": {"notes": ["The remaining notes are on the crystal's structure and ground state.", "Without spin–orbit coupling, a wide gap in r²SCAN of an oxide of Bi is typically within about 10% of the measured edge of absorption."]}, "run_times": {"this_property": ["r²SCAN relaxation in a fixed cell for the elastic constants, 9 runs (24 atoms, 60 k-points): from 18 s to 38 s (both of those: 7 steps) on 16 vCPUs (AMD EPYC), summing to 4.0 min."]}}